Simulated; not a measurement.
{"formula": "KCu2F5", "space_group": "C2/c", "property": "magnetic ground state among collinear orders", "method": {"name": "r²SCAN", "program": "dft", "known_error": "On insulators without a U in our tests, it told rightly whether a magnet has a net moment or is an antiferromagnet in 124 of 135, missed measured ordered moments by 0.4 μB on average, and gave an order to 9 of 22 that really have none. Its competing phases and elements may have used any of our builds. Put on one zero, their energies agreed within 0.13 meV per atom in nine of ten, but about one magnetic run in fifty ended in another state."}, "notes": ["The moments are spins alone, and a site's is that within a sphere whose radius is about 0.4 of its atom's shortest bond.", "A label such as Cu2 counts that element's sites, in the structure's order."], "caution": "Some of these results are doubtful; see the notes after them.", "values": {"magnetic_order": "antiferromagnetic", "kind_of_order_is_decided_in_this_method": true, "net_moment_μB_per_formula_unit": 0.0, "site_moments_μB": {"Cu2": [0.74, -0.74], "Cu1": [0.72, -0.72], "F2": [0.06, -0.06]}, "list_of_orders": [{"order": "the ground state's order (spins opposed in all of the Cu1–Cu1 pairs at 3.05 Å, none of the Cu1–Cu2 pairs at 3.43 Å, all of the Cu2–Cu2 pairs at 3.53 Å and all of the Cu1–Cu2 pairs at 3.57 Å)", "energy_meV_per_magnetic_atom": -45}, {"order": "spins opposed in none of the Cu1–Cu1 pairs at 3.05 Å, all of the Cu1–Cu2 pairs at 3.43 Å, none of the Cu2–Cu2 pairs at 3.53 Å and all of the Cu1–Cu2 pairs at 3.57 Å", "energy_meV_per_magnetic_atom": -35}, {"order": "spins opposed in none of the Cu1–Cu1 pairs at 3.05 Å, half of the Cu1–Cu2 pairs at 3.43 Å, all of the Cu2–Cu2 pairs at 3.53 Å and half of the Cu1–Cu2 pairs at 3.57 Å", "energy_meV_per_magnetic_atom": -26}, {"order": "parallel spins", "energy_meV_per_magnetic_atom": 0}]}, "structure": {"cell": {"a": 8.889, "b": 10.431, "c": 6.1, "beta": 127.78}, "sites": [["K", "4e", 0, 0.3524, 0.25], ["Cu", "4a", 0, 0, 0], ["Cu", "4c", 0.25, 0.25, 0], ["F", "4e", 0, 0.6791, 0.25], ["F", "8f", 0.1574, 0.1364, 0.2137], ["F", "8f", 0.1978, 0.1127, 0.7556]], "relaxed_in": "r²SCAN", "starting_structure": "a calculated one, made by putting other elements into a structure from the Materials Project or the Crystallography Open Database and relaxing it with the learned potential PET-OMat"}, "ground_state": {"method": "r²SCAN", "program": "dft", "energy_above_hull_meV_per_atom": 33}, "notes_on_the_results": {"notes": ["By their coarse meshes of k-points, the list's energies can be several meV off.", "The crystal's relaxation began in space group Imma with 16 atoms in the primitive cell, and didn't keep that symmetry.", "Spins are opposed in all of the Cu1–Cu1 pairs at 3.05 Å and in none of the Cu1–Cu2 pairs at 3.43 Å. The spins form alternating (001) layers, 2.4 Å apart. The pairs that F bridges at over 140° are Cu–F–Cu at 3.57 Å (141°), all opposed.", "This is the lowest state found from 26 collinear starts. The list's distances and energies, per Cu, are from rougher runs with fewer k-points, on one structure close to the final one. With the two compared states relaxed and with the full k-points, this state lies 42 meV per Cu below parallel spins. The list leaves out further states, from −23 up.", "Parallel spins gain 22 meV per Cu by a distortion that changes the crystal's symmetry, to which an opposed order led, and the comparison allows for that.", "Without a U, the gap in r²SCAN of a compound with moments on an open d shell can be several times too narrow."]}}